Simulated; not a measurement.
{"formula": "YTiCo2", "space_group": "P4/mmm", "property": "Bader charges", "method": {"name": "r²SCAN, with Bader's analysis of the density", "program": "our DFT code", "known_error": "In our tests on over 100 crystals, our DFT code's and VASP's mean charges of an element differed by 0.01 e in the median, and by about 0.3 e at most, in perchlorates, where our DFT code's match a calculation with all the electrons."}, "notes": ["A Bader charge is not an oxidation state: in a salt it's usually smaller, and in an alloy it also counts how the atoms share the space.", "Our own script averages the atoms' charges, and gives any maximum of the density on a bond between two like atoms of a non-metal or metalloid to those atoms.", "Electrons between the atoms, as in an electride, count as an atom's unless the density has a maximum there.", "The remaining notes are on the crystal's structure and ground state.", "r²SCAN puts the magnetic metals Cr, Fe and Co too low in energy beside many of their compounds, so one that has been made can seem unstable, most of all where that element is among its competing phases.", "r²SCAN can give a metal moments that are too large, or that the real one lacks, and can choose the wrong order."], "values": {"mean_charges_e": {"Y": 1.38, "Ti": 1.28, "Co": -1.33}, "mean_basin_volumes_Å3": {"Y": 15.3, "Ti": 10.5, "Co": 19.2}}, "structure": {"cell": {"a": 3.119, "c": 6.6}, "sites": [["Y", "1a", 0, 0, 0], ["Ti", "1b", 0, 0, 0.5], ["Co", "2h", 0.5, 0.5, 0.2959]], "relaxed_in": "r²SCAN", "starting_structure": "a calculated one from the Alexandria database"}, "ground_state": {"method": "r²SCAN", "program": "our DFT code", "energy_above_hull_meV_per_atom": 64, "magnetic_order": "antiferromagnetic"}, "run_times": {"this_property": ["Our DFT code, r²SCAN single point with Bader charges (8 atoms, 1,734 k-points, spin-polarised): 21 s on 16 vCPUs (AMD EPYC)."]}}